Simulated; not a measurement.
{"title": "HF replacing H on (*C)₃CH, on diamond(111), with one H on each top C atom", "sort": "exchange of an end group", "process": "chemical etching, by neutral molecules or atoms in a vacuum, with no ions, light or solvent", "equation": "(*C)₃CH + HF(g) → (*C)₃CF + H₂(g)", "notation": "A star marks an atom that is bound to the rest of the solid, a dot a dangling bond, and (g) one molecule or atom in the gas.", "surface": "diamond(111), with one H on each top C atom.", "molecules": ["HF, hydrogen fluoride"], "series": [{"series": "A molecule breaks one of a surface atom's bonds (the proton's relay: none; the surface: diamond(111), with one H on each top C atom; the site: 1; the bond: to H; the atom's end groups: H; the atom's bonds to the solid: 3)", "what_changes": "the etchant", "here": "HF"}, {"series": "A molecule breaks one of a surface atom's bonds (the etchant: HF; the surface: diamond(111), with one H on each top C atom; the site: 1; the bond: to H; the atom's end groups: H; the atom's bonds to the solid: 3)", "what_changes": "the proton's relay", "here": "none"}, {"series": "A molecule breaks one of a surface atom's bonds (the etchant: HF; the proton's relay: none; the atom's end groups: H; the atom's bonds to the solid: 3; the kind of bond: an end group's)", "what_changes": "the surface and its site", "here": "diamond(111), with one H on each top C atom; site 1; (*C)₃CH; bond to H"}], "method": {"slab": "The slab was cut from the bulk crystal, with 3 bilayers and an H-capped back. The lowest bilayer and its H are held. For this record DFT relaxed all but the 48 held atoms of the slab's 128 (C₉₆H₃₂), in a periodic cell of 10.06 by 10.06 Å at 120° (0.88 nm²) that is 25 Å high. The cell's sides and the held atoms' places were set beforehand, with our DFT code, another plane-wave PAW code.", "dft": "Plane-wave PAW DFT in VASP 6.6.1, with a cutoff of 500 eV, a 2×2 mesh of k-points shifted from Γ by 0.5 and 0.5 of a step, Gaussian smearing of 0.01 eV and a dipole correction. Each gas is one molecule in a box, at the same cutoff. The PAW datasets are VASP's C_GW_new, F_GW_new and H_GW, whose projectors are applied in real space on slabs. Structures were converged on r²SCAN+rVV10's own forces, to 0.03 eV/Å unless a doubt says otherwise, by our optimiser, in which a learned potential only chooses the next point. Each energy is then a single point from a fresh start, with its total moment held at a whole number. Where a closed shell on a slab had orbitals that polarise easily, or a narrow gap, a start with opposed moments was tried too, and a triplet if that won, if the gap was narrow or, in r²SCAN+rVV10, if one atom had filled and empty levels close together. A molecule with a small gap was tried at other total moments. Other methods began from r²SCAN+rVV10's moments, and on a slab kept an open shell's total. The lowest state is given, and that search can miss a lower one. The values in HSE06-D3(BJ), rev-vdW-DF2 and RPBE are such single points on r²SCAN+rVV10's structures, and not those methods' own minima or saddles. RPBE has no dispersion term, so can put a state that dispersion binds, as it does a large adsorbed molecule, far too high. Short launches in RPBE start each run, seed its spins, and print the charges of r²SCAN+rVV10's orbitals, which they then hold still. Their energies and forces, of which VASP can warn, aren't used. HSE06's exact exchange is on VASP's coarser grid (PRECFOCK = Fast), which by an estimate puts about 1% of such cases off by 0.02 to 0.05 eV, or over 10% of a small value.", "search": "Paths were searched with the potential PET-MAD (PET-MAD-S 1.6, learned from r²SCAN without spin), with D3(BJ) added. From 1 choice of reacting atoms it relaxed 103 poses with the bonds half made, tried to climb from 11 of them to saddles, and drove the bonds from 10 other starts, and found 15 paths, repeats included. 5 of the lowest paths were then tried in DFT. The record gives one that runs downhill from the gas if there is one, and otherwise the lowest, preferring those without side reactions. Each saddle has a negative curvature in DFT, and was followed down on both sides. A lower path, or another reaction altogether, may exist. Any barrier between the gas and the path's start wasn't searched for in DFT. Beside those counts, a second search from 28 new starts, with another learned potential, offered DFT two further paths. The path that is given came from it. The lowest product was also sought by a second search, from new starts.", "clusters": "A value “on a cluster” is the slab's in HSE06-D3(BJ), plus the named method's less HSE06-D3(BJ)'s on C4H11F, which is cut from each structure around the reacting atoms, with H on its 9 cut bonds. A gas is its own cluster. Those runs are PySCF's, all-electron and scalar-relativistic (X2C), with density fitting and no counterpoise correction. The functionals are in x2c-TZVPPall with added diffuse functions, and the VV10 and rVV10 terms are evaluated on densities that were converged without them. CCSD(T) is on restricted Hartree–Fock orbitals in x2c-TZVPPall, with a frozen core, and without the empty natural orbitals that MP2 and HSE06 hardly fill. MP2 adds those orbitals and the step to x2c-QZVPPall with diffuse functions, without extrapolating. Whatever the cluster leaves out, such as most of a molecule's binding by dispersion, stays the hybrid's. As a test of the cut, the change from r²SCAN+rVV10 to HSE06-D3(BJ) in the barrier differs by 0.02 eV between cluster and slab, or 1% of that value. In six steps of deposition, ωB97M-V's values on a cluster lay a mean 0.07 eV (6%) from its values on the whole slab in our DFT code, mostly binding more, and 0.19 eV (25%) for one adsorption.", "zero_point_terms": "They are harmonic, from the vibrations of 7 atoms at and around the reacting bonds, with all the others held. DFT's are from central differences of 0.03 Å, which soften the turning of an X–H, so that a free H₂'s or HF's reads up to about 200i cm⁻¹. "}, "known_errors": ["Where 17 saddles from the same search were set against experiments, mostly for small molecules on silicon and metals, r²SCAN+rVV10's energy from the gas was off by 0.38 eV on average (70% of their mean size), and too low in 16. Against seven measured activation energies of eliminations from silanes, halodisilanes and germanes in the gas, r²SCAN+rVV10 with zero-point terms was off by 0.18 eV on average (8%), and missed our mark on the changes between like reactions (0.28 eV off, or about 100% of their mean size). On those molecules ωB97M-V (7%) and CCSD(T) (5%) met our marks. The highest step of one atom's removal didn't predict the measured activation energies of eight whole etches of Si and SiO₂, and missed our mark. Three of those, all by halogens or their atoms, had a stage for which no path to a stable product was found, and the other five were off by 0.8 eV on average (about 80%). These checks, and any counts of repeated searches, are from calculations in our DFT code, another code. The quickest 26 of 28 steps that were searched afresh in both codes had the same sort of outcome, though in one a search found only a part of the path. Their r²SCAN+rVV10 barriers and other energies differed by a mean 0.018 eV (under 2%), and by at most 0.05 eV but for two reaction energies (0.13 and 0.28 eV), whose searches probably found different products. The other 2 weren't compared.", "In a random 44 steps with a whole barrier, a harder search from another seed moved that by a mean 0.04 eV (3%), and lowered no highest saddle by over 0.05 eV, but in two it found only a barrier 0.3 or 0.5 eV (5 or 48%) higher. Of eight with a partial or stray path, it lowered one by 1.05 eV (75% of those barriers' mean). Of 11 with no barrier, it gave a saddle in one. ", "Energies are electronic ones, extrapolated to no smearing, with no zero-point, thermal or entropy terms and no spin–orbit coupling. They hold for this slab and coverage, and the slab's size wasn't varied for this case."], "reacting_bonds": {"mechanism_searched": "The reacting C atom gains F, and the H atom from which it parts gains H.", "site_and_mechanism": "directly", "bonds_to_form": ["C81–F129", "H113–H130"], "bonds_to_break": ["F129–H130", "C81–H113"]}, "outcome": "One saddle was found on the path.", "values": [{"quantity": "barrier", "definition": "The energy of the saddle less that of the path's start.", "eV": {"r²SCAN+rVV10": 3.48, "CCSD(T) on a cluster": 4.14, "HSE06-D3(BJ)": 3.84, "rev-vdW-DF2": 3.25, "RPBE": 3.4, "ωB97M-V on a cluster": 3.84}, "agreement": "The slab's 3 methods with dispersion span 0.59 eV, or 17% of r²SCAN+rVV10's value.", "zero_point_term_to_add_eV": {"r²SCAN+rVV10": -0.23}}, {"quantity": "saddle's energy from the gas", "definition": "The energy of the saddle less that of the reactants apart. It's negative where the saddle lies below the gas's level.", "eV": {"r²SCAN+rVV10": 3.35, "CCSD(T) on a cluster": 4.06, "HSE06-D3(BJ)": 3.74, "rev-vdW-DF2": 3.15, "RPBE": 3.44, "ωB97M-V on a cluster": 3.75}, "agreement": "The slab's 3 methods with dispersion agree on the sign, and span 0.59 eV, or 18% of r²SCAN+rVV10's value. RPBE, without dispersion, has the same sign as r²SCAN+rVV10.", "zero_point_term_to_add_eV": {"r²SCAN+rVV10": -0.22}}, {"quantity": "reverse barrier", "definition": "The energy of the saddle less that of the path's end.", "eV": {"r²SCAN+rVV10": 2.78, "CCSD(T) on a cluster": 3.3, "HSE06-D3(BJ)": 2.98, "rev-vdW-DF2": 2.59, "RPBE": 2.57, "ωB97M-V on a cluster": 3.07}, "agreement": "The slab's 3 methods with dispersion span 0.39 eV, or 14% of r²SCAN+rVV10's value.", "zero_point_term_to_add_eV": {"r²SCAN+rVV10": -0.04}}, {"quantity": "largest rise", "definition": "Each method's own largest rise from one state to a later one, between the reactants and the products, among the states that it calculated. In r²SCAN+rVV10 it's from the path's start to the saddle.", "eV": {"r²SCAN+rVV10": 3.48, "CCSD(T) on a cluster": 4.14, "HSE06-D3(BJ)": 3.84, "rev-vdW-DF2": 3.25, "RPBE": 3.44, "ωB97M-V on a cluster": 3.84}, "agreement": "The slab's 3 methods with dispersion span 0.59 eV, or 17% of r²SCAN+rVV10's value.", "zero_point_term_to_add_eV": {"r²SCAN+rVV10": -0.23}}, {"quantity": "adsorption energy", "definition": "The energy of the path's start less that of the reactants apart. It's negative where the gas binds, before it reacts. Only places near the reacting sites were searched.", "eV": {"r²SCAN+rVV10": -0.13, "CCSD(T) on a cluster": -0.09, "HSE06-D3(BJ)": -0.1, "rev-vdW-DF2": -0.1, "RPBE": 0.04, "ωB97M-V on a cluster": -0.09}, "agreement": "The slab's 3 methods with dispersion agree on the sign, and span 0.03 eV, or 23% of r²SCAN+rVV10's value. RPBE, without dispersion, has the opposite sign to r²SCAN+rVV10.", "zero_point_term_to_add_eV": {"r²SCAN+rVV10": 0.01}}, {"quantity": "reaction energy", "definition": "The energy of the products apart less that of the reactants apart. It's negative where the step releases energy. The surface after was relaxed from this path's end, and may not be in its lowest form.", "eV": {"r²SCAN+rVV10": 0.61, "CCSD(T) on a cluster": 0.81, "HSE06-D3(BJ)": 0.82, "rev-vdW-DF2": 0.61, "RPBE": 0.84, "ωB97M-V on a cluster": 0.74}, "agreement": "The slab's 3 methods with dispersion agree on the sign, and span 0.21 eV, or 34% of r²SCAN+rVV10's value. RPBE, without dispersion, has the same sign as r²SCAN+rVV10.", "zero_point_term_to_add_eV": {"r²SCAN+rVV10": -0.22}}, {"quantity": "reaction energy before anything leaves", "definition": "The energy of the path's end less that of the reactants apart.", "eV": {"r²SCAN+rVV10": 0.57, "CCSD(T) on a cluster": 0.76, "HSE06-D3(BJ)": 0.76, "rev-vdW-DF2": 0.56, "RPBE": 0.86, "ωB97M-V on a cluster": 0.68}, "agreement": "The slab's 3 methods with dispersion agree on the sign, and span 0.20 eV, or 35% of r²SCAN+rVV10's value. RPBE, without dispersion, has the same sign as r²SCAN+rVV10.", "zero_point_term_to_add_eV": {"r²SCAN+rVV10": -0.18}}, {"quantity": "desorption energy of what leaves", "definition": "The energy of the products apart less that of the path's end. It includes the surface's relaxation afterwards, and no barrier to it was searched for.", "eV": {"r²SCAN+rVV10": 0.05, "CCSD(T) on a cluster": 0.06, "HSE06-D3(BJ)": 0.06, "rev-vdW-DF2": 0.05, "RPBE": -0.02, "ωB97M-V on a cluster": 0.05}, "agreement": "The slab's 3 methods with dispersion agree on the sign, and span 0.01 eV.", "zero_point_term_to_add_eV": {"r²SCAN+rVV10": -0.04}}], "rate_constants": {"about": "log₁₀ of rates in s⁻¹ over one saddle at one site, by harmonic transition-state theory. Each takes its method's energies, and r²SCAN+rVV10's quantum vibrations of the atoms that the zero-point terms cover, with those under 50 cm⁻¹ raised to that. The spread is that of the methods with dispersion. It isn't the whole error, since tunnelling, other paths, anharmonic motion and the other atoms' entropy are left out. None is given where a barrier is too low for the theory, or from a molecule that the method binds by under 3kT. They haven't been checked against measurements, and aren't rates of growth or etching.", "tables": [{"of": "From the gas over the saddle. It's for a free site and an ideal gas at 1 Torr, and holds while adsorbed molecules mostly desorb again. None is given where they would mostly fill the site.", "rates": [{"celsius": 25, "log10_per_second": {"r²SCAN+rVV10": -49.4, "CCSD(T) on a cluster": -61.5, "HSE06-D3(BJ)": -56.1, "rev-vdW-DF2": -46.1, "RPBE": -51.0, "ωB97M-V on a cluster": -56.3}, "spread_in_decades": 15.4}, {"celsius": 250, "log10_per_second": {"r²SCAN+rVV10": -26.5, "CCSD(T) on a cluster": -33.3, "HSE06-D3(BJ)": -30.3, "rev-vdW-DF2": -24.6, "RPBE": -27.3, "ωB97M-V on a cluster": -30.4}, "spread_in_decades": 8.7}, {"celsius": 600, "log10_per_second": {"r²SCAN+rVV10": -14.0, "CCSD(T) on a cluster": -18.1, "HSE06-D3(BJ)": -16.3, "rev-vdW-DF2": -12.9, "RPBE": -14.5, "ωB97M-V on a cluster": -16.4}, "spread_in_decades": 5.2}]}, {"of": "From the path's start over the saddle. The molecule can desorb instead, so this doesn't rank gases by how readily they react.", "rates": [{"celsius": 25, "log10_per_second": {"r²SCAN+rVV10": -43.4, "CCSD(T) on a cluster": null, "HSE06-D3(BJ)": -49.5, "rev-vdW-DF2": -39.5, "RPBE": null, "ωB97M-V on a cluster": -49.5}}]}]}, "notes": ["A separate search over sites and conformers found no product of this equation alone that lies more than 0.05 eV below this path's."], "states": {"about": "All of these are r²SCAN+rVV10's, unless a key names another method. An atom's number is its place in the cell, and a bonded neighbour is any atom within about 1.3 times the sum of the covalent radii, which at a saddle can be a mere contact. Energies count from the surface before the step, with any arriving gas far away. An imaginary wavenumber is from DFT's curvature along a direction that the optimiser's model gave, so its size is roughly a lower limit. Stiff vibrations are the harmonic ones above 1300 cm⁻¹, of the atoms around the reacting bonds alone. A slab's gap and edges are those of the whole thin slab at its k-points, surface states and underside included, so they aren't the material's own. Those points omit Γ, so they can overstate even the slab's gap, and serve only to compare states. Where a molecule has no bound empty level, its LUMO is a state of its box. The dipole is the whole cell's, and is positive where its positive end is on top. Bader's charges are from VASP's smooth valence density, in basins that critic2 found, and in tests lay up to 0.23 e from those of our DFT code (about 6% of Si's, and 10% of H's). ", "in_order": [{"state": "the surface before the step", "is": "a minimum", "lengths_Å": {"C81–H113": 1.11}, "stiff_vibrations_per_cm": [1313, 1313, 2926], "bonded_neighbours_Å": {"C81": "H113 1.11, C65 1.53, C80 1.53, C77 1.53", "H113": "C81 1.11"}, "bader_charges_e": {"C81": 0.0, "H113": -0.02}, "gap_eV": {"r²SCAN+rVV10": 3.38, "HSE06-D3(BJ)": 3.73}, "band_edges_from_the_vacuum_eV": {"r²SCAN+rVV10": {"highest_filled": -3.98, "lowest_empty": -0.61}, "HSE06-D3(BJ)": {"highest_filled": -4.41, "lowest_empty": -0.68}}, "dipole_e_Å": -0.03}, {"state": "the arriving gas", "is": "a molecule of HF", "lengths_Å": {"F129–H130": 0.92}, "stiff_vibrations_per_cm": [4055], "bonded_neighbours_Å": {"F129": "H130 0.92", "H130": "F129 0.92"}, "bader_charges_e": {"F129": -0.77, "H130": 0.77}, "homo_lumo_gap_eV": {"r²SCAN+rVV10": 9.72, "HSE06-D3(BJ)": 10.73}}, {"state": "the path's start", "is": "a minimum", "energy_eV": -0.13, "lengths_Å": {"C81–F129": 3.67, "H113–H130": 1.83, "F129–H130": 0.93, "C81–H113": 1.11}, "stiff_vibrations_per_cm": [1305, 2862, 3902], "bonded_neighbours_Å": {"C81": "H113 1.11, C65 1.53, C77 1.53, C80 1.53", "H113": "C81 1.11", "F129": "H130 0.93", "H130": "F129 0.93"}, "bader_charges_e": {"C81": 0.02, "H113": -0.07, "F129": -0.78, "H130": 0.74, "sum over the atoms from the gas": -0.04}, "gap_eV": {"r²SCAN+rVV10": 3.42, "HSE06-D3(BJ)": 3.78}, "dipole_e_Å": -0.37}, {"state": "the saddle", "is": "a saddle", "energy_eV": 3.35, "lengths_Å": {"C81–F129": 2.74, "H113–H130": 0.83, "F129–H130": 1.42, "C81–H113": 2.56}, "angles_deg": {"H130–F129–C81": 62, "H113–C81–F129": 50, "F129–H130–H113": 176, "C81–H113–H130": 72}, "imaginary_wavenumber_per_cm": 569, "stiff_vibrations_per_cm": [1304, 1317, 2962], "bonded_neighbours_Å": {"C81": "C65 1.47, C77 1.47, C80 1.48", "H113": "H130 0.83", "F129": "none", "H130": "H113 0.83"}, "bader_charges_e": {"C81": 0.0, "H113": -0.29, "F129": -0.75, "H130": 0.3}, "gap_eV": {"r²SCAN+rVV10": 1.36, "HSE06-D3(BJ)": 2.15}, "dipole_e_Å": -0.94}, {"state": "the path's end", "is": "a minimum", "energy_eV": 0.57, "lengths_Å": {"C81–F129": 1.43, "H113–H130": 0.75, "F129–H130": 2.45, "C81–H113": 4.32}, "stiff_vibrations_per_cm": [4346], "bonded_neighbours_Å": {"C81": "F129 1.43, C65 1.53, C80 1.53, C77 1.53", "H113": "H130 0.75", "F129": "C81 1.43", "H130": "H113 0.75"}, "bader_charges_e": {"C81": 0.48, "H113": -0.04, "F129": -0.67, "H130": 0.04}, "gap_eV": {"r²SCAN+rVV10": 3.44, "HSE06-D3(BJ)": 3.79}, "dipole_e_Å": -0.19}, {"state": "the surface after the step", "is": "a minimum", "lengths_Å": {"C81–F129": 1.42}, "bonded_neighbours_Å": {"C81": "F129 1.42, C65 1.53, C80 1.53, C77 1.53", "F129": "C81 1.42"}, "bader_charges_e": {"C81": 0.49, "F129": -0.67}, "gap_eV": {"r²SCAN+rVV10": 3.44, "HSE06-D3(BJ)": 3.82}, "band_edges_from_the_vacuum_eV": {"r²SCAN+rVV10": {"highest_filled": -4.3, "lowest_empty": -0.87}, "HSE06-D3(BJ)": {"highest_filled": -4.75, "lowest_empty": -0.92}}, "dipole_e_Å": -0.18}, {"state": "the leaving gas", "is": "a molecule of H₂", "lengths_Å": {"H113–H130": 0.74}, "stiff_vibrations_per_cm": [4377], "bonded_neighbours_Å": {"H113": "H130 0.74", "H130": "H113 0.74"}, "bader_charges_e": {"H113": -0.03, "H130": 0.03}, "homo_lumo_gap_eV": {"r²SCAN+rVV10": 10.86, "HSE06-D3(BJ)": 11.46}}]}, "structures": {"about": "Positions in Å of the reacting groups and the atoms that hold them, with the vacuum along +z. The minima and saddles are r²SCAN+rVV10's. The slab is periodic in its plane, so two bonded atoms may be printed a cell apart.", "the path's start": "C65 2.52 5.81 11.22; C77 0.00 5.81 11.22; C80 1.26 3.63 11.22; C81 1.26 5.08 11.70; H113 1.26 5.06 12.81; F129 1.22 6.63 15.02; H130 1.25 6.29 14.16", "the saddle": "C65 2.51 5.81 11.26; C77 0.00 5.81 11.26; C80 1.26 3.63 11.25; C81 1.26 5.09 11.52; H113 1.26 4.05 13.85; F129 1.26 6.30 13.98; H130 1.26 4.87 13.94", "the path's end": "C65 2.52 5.81 11.22; C77 0.00 5.81 11.22; C80 1.26 3.63 11.22; C81 1.26 5.08 11.68; H113 1.28 2.89 15.40; F129 1.26 5.09 13.11; H130 1.28 3.52 14.99"}, "run_times": ["search for the step's paths with the learned potential PET-MAD and D3(BJ) (130 atoms): 2,392 s on 16 vCPUs (AMD EPYC).", "starts for a second search with the learned potential PET-MAD and D3(BJ) (130 atoms): 443 s on 8 vCPUs (AMD EPYC).", "searches for saddles and their ends with a learned potential, and not DFT (130 atoms): 46 s on one shared H100.", "single points on a second search's paths with the learned potential PET-MAD and D3(BJ) (130 atoms): 59 s on 4 vCPUs (AMD EPYC).", "search for the lowest product with the learned potential PET-MAD and D3(BJ) (130 atoms): 191 s on 16 vCPUs (AMD EPYC).", "first guesses at the step's saddles with the learned potential PET-MAD and D3(BJ) (130 atoms): 330 s on 16 vCPUs (AMD EPYC).", "relaxations with a learned potential, and not DFT (128 atoms): 14 s on one shared H100.", "checks of the proposed structures with the learned potential PET-MAD and D3(BJ) (130 atoms): 40 s on 8 vCPUs (AMD EPYC).", "single points of a molecule or a capped cluster in HSE06-D3(BJ), ωB97M-V, r²SCAN+rVV10, in a triple-zeta basis, in PySCF, 7 runs (2 to 16 atoms): 4 to 70 s each on 8 vCPUs (AMD EPYC, Intel Xeon).", "CCSD(T) of a molecule or a capped cluster in a triple-zeta basis, with MP2 in a quadruple-zeta one, in PySCF, 7 runs (2 to 16 atoms): 4 to 112 s each on 8 vCPUs (AMD EPYC, Intel Xeon)."]}